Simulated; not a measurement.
{"formula": "In2O3", "space_group": "Ia-3", "property": "a dopant's or impurity's charge states, levels and formation energy", "of": {"defect": "Ca on In's site", "site": ["In", "24d", 0.2839, 0, 0.25]}, "series": ["Guests on In's site in In2O3 (Ia-3)", "Ca on In's site in different crystals"], "results": {"r²SCAN": {"method": {"name": "r²SCAN supercell at one k-point, searched from several starting structures in PBEsol, corrected for its size, and set against HSE06's band edges, with the energies of the states that are stable or nearly so from a larger supercell of 160 atoms", "program": "VASP 6.6.1 for the supercells and the alignment of the band edges, and our DFT code for the host's permittivities, gap in HSE06 and competing phases, with our own scripts for the search, the relaxations and the size correction", "known_error": "As it's run here, 23 levels of single acceptors were 0.20 eV from measured ones on average, or 48% of their mean depth, and mostly too deep. It gave no value for 1 more, which may be the harder ones. The tests of the method as it's run here weren't blind: the calculation, and our rules for which values count, were refined after results on those cases had been seen, though nothing was fitted to them. With earlier builds and no larger supercell, a blind test missed our pass mark on 15 acceptors, whose depths were 0.20 eV from measured ones on average (75% of the mean depth), and mostly too large. Formation energies were checked only for 8 interstitial 3d metals in Si, and were 0.43 eV (16%) from measured ones on average, and mostly too low.", "formation_energies": "They are VASP's, all lowered by 0.01 eV, which is our DFT code's difference from it on single points at a charge of −1, each with its own elements. That is because VASP's PAW files here are lighter."}, "values": {"host_band_gap_in_HSE06_eV": 2.6, "stable_charges": [1, -1], "further_charges_may_be_stable": true, "transition_levels": [{"charges": "+1/-1", "above_valence_band_eV": 0.91, "below_conduction_band_eV": 1.7}], "formation_energy_with_fermi_level_at_valence_band_top_eV": {"+1": 1.13, "-1": 2.94}, "formation_energy_with_fermi_level_in_mid_gap_eV": 1.64, "growth_for_these_energies": {"favours_the_defect": "most", "chemical_potentials_from_elements_at_0_K_eV": {"Ca": -5.47, "In": -2.98}, "in_equilibrium_with": ["O₂ gas at 1000 K and 1 bar", "solid CaIn₂O₄ (structure by analogy)"]}}, "bader_charges": {"method": "Bader's partition of r²SCAN's density in our DFT code, on VASP's structures and spins, in units of e. They are usually much smaller than formal charges.", "by_the_cell's_charge": {"+1": {"guest": 1.55, "atom_that_it_replaces": 1.95, "nearest_neighbours": [{"element": "O", "count": 6, "mean_charge": -1.13, "in_the_perfect_crystal": -1.3}]}, "−1": {"guest": 1.57, "atom_that_it_replaces": 1.95, "nearest_neighbours": [{"element": "O", "count": 6, "mean_charge": -1.33, "in_the_perfect_crystal": -1.3}]}}}, "second_code": {"method": "Our DFT code repeated the stable states in r²SCAN as single points on VASP's structures and spins, with its own PAW files and its own energies of the elements. It then searched each for a lower electronic state, with the spin free and the atoms held. The structures, the band edges, any change in a larger supercell and any hydrogen-like estimate are taken from the first calculation, so those aren't checked.", "levels_above_valence_band": {"(+1/−1)": {"VASP_eV": 0.91, "dft_eV": 0.93, "difference_as_percent_of_the_gap": 0.8}}, "formation_energy_from_the_elements_in_mid_gap": {"VASP_eV": -0.83, "dft_eV": -0.85, "difference_as_percent": -1.7}, "search_by_charge": {"+1": "It found no state more than 0.05 eV lower.", "−1": "It found no state more than 0.05 eV lower."}}}, "HSE06": {"method": {"name": "HSE06 supercell at one k-point, with the atoms relaxed from where r²SCAN left them after a search in PBEsol, and corrected for its size, with r²SCAN's changes of energy in a larger supercell of 160 atoms", "program": "Our DFT code, after the semilocal runs in VASP 6.6.1, with our own scripts for the search, the relaxations and the size correction", "known_error": "As it's run here, 22 levels of single acceptors were 0.12 eV from measured ones on average, or 29% of their mean depth. It gave no value for 2 more, which may be the harder ones. The tests of the method as it's run here weren't blind: the calculation, and our rules for which values count, were refined after results on those cases had been seen, though nothing was fitted to them."}, "values": {"host_band_gap_eV": 2.61, "stable_charges": [1, -1], "transition_levels": [{"charges": "+1/-1", "above_valence_band_eV": 0.99, "below_conduction_band_eV": 1.61}], "further_charges_may_be_stable": true}}, "DD-RSH-CAM": {"method": {"name": "DD-RSH-CAM supercell at one k-point, with the atoms relaxed from where r²SCAN left them after a search in PBEsol, and corrected for its size, with r²SCAN's changes of energy in a larger supercell of 160 atoms", "program": "Our DFT code, after the semilocal runs in VASP 6.6.1, with our own scripts for the search, the relaxations and the size correction", "known_error": "As it's run here, 20 levels of single acceptors were 0.53 eV from measured ones on average, or 122% of their mean depth, and mostly too deep. We count that as a miss. It gave no value for 4 more, which may be the harder ones. The tests of the method as it's run here weren't blind: the calculation, and our rules for which values count, were refined after results on those cases had been seen, though nothing was fitted to them."}, "values": {"host_band_gap_eV": 3.68, "stable_charges": [1, -1], "transition_levels": [{"charges": "+1/-1", "above_valence_band_eV": 1.82, "below_conduction_band_eV": 1.85}], "further_charges_may_be_stable": true}}}, "agreement": "The functionals r²SCAN, HSE06 and DD-RSH-CAM agree that this defect can turn positive (a donor level) or negative (an acceptor level), and that it is stable at a charge of +1 and −1. A level counts here however deep it is, and needn't dope the crystal. Further charges may be stable in each. The one level that can be compared is (+1/−1): r²SCAN, HSE06 and DD-RSH-CAM put it 35%, 38% and 49% of the way up their gaps, and differ by 14% of the gap. These results aren't independent: the hybrids start from r²SCAN's structures and spins, or from each other's, and try no other charge, and r²SCAN takes HSE06's band edges.", "formation_energy_from_the_elements_in_mid_gap": {"about": "The guest comes from its element at 0 K, and any atom that it replaces returns to its own, so no compound limits their chemical potentials. The Fermi level is in the middle of HSE06's gap, and each method has its own lowest charge there. The elements have r²SCAN's structures and magnetic orders in each method, but for weak moments and moves worth under 0.05 eV, and any change that r²SCAN found in a larger supercell is added in each. Unless it's noted otherwise, the r²SCAN and rev-vdW-DF2 values are VASP's, shifted by our DFT code's difference from it on single points in r²SCAN. The HSE06 value comes from the same code and supercells as its levels, with no dispersion forces. The rev-vdW-DF2 value comes from single points in VASP on r²SCAN's structures and spins, at each charge within 0.5 eV of the lowest in r²SCAN. HSE06's and rev-vdW-DF2's formation energies haven't been checked against measurements.", "r²SCAN": {"program": "VASP, shifted towards our DFT code", "charge": -1, "energy_eV": -0.85}, "HSE06": {"program": "our DFT code", "charge": -1, "energy_eV": -0.98, "by_charge_with_fermi_level_at_valence_band_top_eV": {"+1": -1.66, "−1": 0.32}}, "rev-vdW-DF2": {"program": "VASP, shifted towards our DFT code", "charge": -1, "energy_eV": -1.13}, "agreement": {"on_the_sign": "they agree", "spread_eV": 0.28, "spread_as_percent_of_the_mean_size": 28}}, "explaining_quantities": {"about": "These are for the first supercell, and the charges that came out stable, except those whose energy is only an estimate. Each functional relaxes from the last one's structure, and stops once it's predicted to gain under 8 meV more (16 in r²SCAN, after its first step), so distances may be a few hundredths of an Å off its own minimum, or still the last one's. One k-point can split bonds that should be equal, by as much as 6% for a soft centre in a narrow gap, and so a splitting of that size doesn't show a real distortion. A guest's move off its site may be false too. Orbitals are Kohn–Sham ones at the supercell's one k-point, which misses the band edges, and count from that functional's own valence-band top with no correction for the cell's charge, so they aren't transition levels. The nearest atoms needn't all be bonded.", "host_band_edges_on_r²SCAN's_structure_with_the_mean_potentials_aligned": {"r²SCAN": {"valence_band_top_eV": 0.0, "conduction_band_bottom_eV": 1.66}, "HSE06": {"valence_band_top_eV": -0.75, "conduction_band_bottom_eV": 1.85}}, "host_static_permittivity_in_r²SCAN_principal_values": [10.5, 10.5, 10.5], "r²SCAN": {"moments_and_shares": "within VASP's atomic spheres", "nearest_atoms_of_the_replaced_atom_Å": {"O": [2.14, 2.14, 2.21, 2.21, 2.23, 2.23]}, "by_charge": {"+1": {"nearest_atoms_Å": {"O": [2.25, 2.25, 2.25, 2.25, 2.27, 2.27]}, "guest_off_its_site_Å": 0.2, "largest_move_of_a_host_atom_Å": 0.81, "the_cell's_moment_μB": 0, "highest_filled_orbital": {"eV": 0.0, "percent_on_the_guest": 0}, "lowest_empty_orbital": {"eV": 2.46, "percent_on_the_guest": 0}}, "-1": {"nearest_atoms_Å": {"O": [2.24, 2.24, 2.32, 2.32, 2.36, 2.36]}, "guest_off_its_site_Å": 0.01, "largest_move_of_a_host_atom_Å": 0.13, "the_cell's_moment_μB": 0, "highest_filled_orbital": {"eV": 0.07, "percent_on_the_guest": 0}, "lowest_empty_orbital": {"eV": 2.71, "percent_on_the_guest": 0}}}}, "HSE06": {"moments_and_shares": "Hirshfeld's and Voronoi's, in our DFT code", "nearest_atoms_of_the_replaced_atom_Å": {"O": [2.14, 2.14, 2.2, 2.21, 2.22, 2.23]}, "by_charge": {"+1": {"nearest_atoms_Å": {"O": [2.23, 2.23, 2.24, 2.24, 2.29, 2.29]}, "guest_off_its_site_Å": 0.19, "largest_move_of_a_host_atom_Å": 0.83, "the_cell's_moment_μB": 0, "highest_filled_orbital": {"eV": 0.0, "percent_on_the_guest": 0}, "lowest_empty_orbital": {"eV": 3.46, "percent_on_the_guest": 0}}, "-1": {"nearest_atoms_Å": {"O": [2.24, 2.24, 2.32, 2.32, 2.35, 2.36]}, "guest_off_its_site_Å": 0.01, "largest_move_of_a_host_atom_Å": 0.13, "the_cell's_moment_μB": 0, "highest_filled_orbital": {"eV": 0.07, "percent_on_the_guest": 0}, "lowest_empty_orbital": {"eV": 3.66, "percent_on_the_guest": 0}}}}, "DD-RSH-CAM": {"moments_and_shares": "Hirshfeld's and Voronoi's, in our DFT code", "nearest_atoms_of_the_replaced_atom_Å": {"O": [2.14, 2.14, 2.21, 2.21, 2.22, 2.22]}, "by_charge": {"+1": {"nearest_atoms_Å": {"O": [2.23, 2.23, 2.24, 2.24, 2.31, 2.31]}, "guest_off_its_site_Å": 0.18, "largest_move_of_a_host_atom_Å": 0.85, "the_cell's_moment_μB": 0, "highest_filled_orbital": {"eV": 0.01, "percent_on_the_guest": 0}, "lowest_empty_orbital": {"eV": 4.57, "percent_on_the_guest": 0}}, "-1": {"nearest_atoms_Å": {"O": [2.25, 2.25, 2.34, 2.34, 2.35, 2.35]}, "guest_off_its_site_Å": 0.02, "largest_move_of_a_host_atom_Å": 0.13, "the_cell's_moment_μB": 0, "highest_filled_orbital": {"eV": 0.08, "percent_on_the_guest": 0}, "lowest_empty_orbital": {"eV": 4.76, "percent_on_the_guest": 0}}}}}, "structure": {"host": {"relaxed_in": "r²SCAN", "relaxed_by": "our DFT code", "cell": {"a": 10.157}, "sites": [["In", "8a", 0, 0, 0], ["In", "24d", 0.2839, 0, 0.25], ["O", "48e", 0.0954, 0.1401, 0.6322]], "starting_structure": "a measured one from the Crystallography Open Database"}, "defect_in_r²SCAN": {"supercell_vectors_Å": [[0.0, 0.0, -10.157], [0.0, 10.157, 0.0], [10.157, 0.0, 0.0]], "the_16_nearest_atoms_from_the_guest_by_charge_Å": {"+1": [["O", 0.99, -1.54, -1.3], ["O", 0.99, 1.54, 1.3], ["O", -2.11, -0.52, -0.57], ["O", -2.12, 0.51, 0.56], ["O", 0.63, -1.4, 1.67], ["O", 0.63, 1.4, -1.67], ["In", 1.98, 0.01, 2.56], ["In", 1.98, -0.01, -2.56], ["In", 1.97, 2.56, -0.35], ["In", 1.97, -2.56, 0.34], ["In", -0.47, 2.27, 2.63], ["In", -0.47, -2.27, -2.63], ["O", 3.3, -0.96, 1.11], ["O", 3.3, 0.96, -1.11], ["In", -0.53, -2.9, 2.56], ["In", -0.53, 2.89, -2.57]], "-1": [["O", -1.61, -1.02, -1.17], ["O", -1.61, 1.02, 1.17], ["O", 0.84, -1.4, 1.65], ["O", 0.84, 1.4, -1.65], ["O", 1.28, -1.51, -1.27], ["O", 1.28, 1.52, 1.27], ["In", 2.19, 0.02, 2.53], ["In", 2.19, -0.01, -2.53], ["In", 2.18, -2.53, 0.34], ["In", 2.18, 2.54, -0.34], ["In", -0.35, -2.2, -2.53], ["In", -0.35, 2.2, 2.53], ["O", 3.54, 0.96, -1.11], ["O", 3.54, -0.96, 1.11], ["In", -2.9, -0.02, -2.54], ["In", -2.9, 0.02, 2.54]]}}}, "notes": {"on all the methods": ["Charges from +1 to −1 were calculated, in a supercell of 80 atoms whose images lie 10.2 Å apart. There, at one mean-value k-point, away from Γ, VASP relaxed 56 defect structures with PBEsol, and then, with r²SCAN, the best at each charge that the defect held. A relaxation stops, often at its first step in the second functional, once it is predicted to gain under 4 meV more in the first or 8 meV in the second (16 after its first step), and that gain is counted. One that runs out of steps may have up to 50 meV left. The size correction (after Kumagai and Oba) uses a static permittivity of 10.5. Of the structures in PBEsol, 16 began from random distortions on the reported site, at charges of +1 and −1, and twelve of these came to no usable end. Where PBEsol left other forms near the best there, the lowest few were relaxed in r²SCAN too. That stage found no clearly lower state that is counted. Each of two sites of In had its own search through the charges. The numbers here are for the site In2, on which the defect costs least in r²SCAN, to within 0.05 eV, at a charge of 0.", "The levels on the other site are only for information, and are from r²SCAN's energies in the first supercell, counted from HSE06's valence-band top. On In1 it costs 0.02 eV less in mid-gap, and has (+1/0) unsettled at 0.10 eV; (0/−1) at 0.90 eV.", "This Ca has no valence electron left to give once the defect's charge is −1, so at +1 the further holes are on the host's atoms.", "Only the nearest neighbours are listed, so longer bonds may be left out.", "An element's sites are numbered in the order in which the structure lists them.", "Every value leaves out spin–orbit coupling, which in r²SCAN hardly changes the host's gap.", "The host was relaxed with its symmetry kept. On a coarser k-mesh that both codes took, VASP's gap with the supercell's PAW files differs from our DFT code's in HSE06 by +0.003 eV (+0.1%), and in DD-RSH-CAM by −0.003 eV (−0.1%).", "DD-RSH-CAM's share of exact exchange comes from the electronic permittivity in r²SCAN, and wasn't made self-consistent. Fitted to the screening in the random-phase approximation on r²SCAN's bands, its inverse range is 1.40 Å⁻¹.", "The search can still miss a lower structure. In 91 settled defects of a random sample, twelve further random starting structures at each charge that they held lowered the least energy at some Fermi level by over 0.1 eV in 11, in r²SCAN's first supercell. The median of those falls was 0.4 eV (17% of the gap), and the largest 1.9 eV. Counting unstable charges too, 27 of 424 states fell by over 0.1 eV. This record's values include no such further random structures.", "To scale any error here, 0.1 eV is 3.8% of this crystal's gap in HSE06. The tests and other runs of ours that the methods' notes cite mostly used earlier builds of the programs."], "on r²SCAN": ["Aligned by the mean electrostatic potential, HSE06's valence-band top lies 0.75 eV below r²SCAN's, and its conduction-band bottom 0.19 eV above r²SCAN's, whose gap is 1.66 eV with the supercell's settings. Unless it is said below, a deep level stays put while those edges move, so its depth changes by that edge's shift.", "With r²SCAN, VASP also relaxed the states that are stable or nearly so in a larger supercell, of 160 atoms whose images lie 14.4 Å apart, and corrected them likewise. That changed their energies by −0.02 eV at +1, 0.00 eV at 0, +0.05 eV at 0 with the hole trapped and −0.01 eV at −1. The results include those changes, while the structures and the relaxation that follows a capture are the first cell's. Any other charge takes the change of the nearest one that was repeated without a trapped carrier. Counting from the valence-band top, the first cell alone gave (+1/0) at 0.87 eV; (0/−1) at 0.94 eV.", "The level (+1/−1) takes more than one electron at once, but there the charge 0 lies 0.03 eV higher with its hole self-trapped (and its self-interaction taken out), so near that a negative U isn't shown.", "At a charge of −1, it has 6 O at 2.24 to 2.36 Å, where In had 6 O at 2.14 to 2.23 Å. At a charge of +1, it has 6 O at 2.25 to 2.27 Å, where In had 6 O at 2.14 to 2.23 Å, and 2 O atoms have moved 0.8 Å off their sites, and two O have formed a bond of 1.52 Å.", "The following capture's numbers are only for information, and aren't settled, since one of its two states is never stable. At a charge of 0 the defect can capture an electron from the conduction-band bottom, which frees 1.73 eV. The atoms then move, by 2.5 amu^½ Å in mass-weighted distance, and give 0.95 eV to phonons, so the emission peaks at 0.77 eV. Of that relaxation, 0.25 eV is the correction for the cell's size, mostly for the ions' polarisation beyond it. The motion and its forces are only those within the cell. By the forces that set off that motion, the phonons' mean energy is 48 meV, and so the Huang–Rhys factor is 20. That makes the band 0.50 eV wide at half its height in the cold, and 0.59 eV at 300 K. The two states' parabolas cross 0.16 eV up, which is the classical barrier to capture without light. Any error in HSE06's gap passes into these energies. This capture is at the level (0/−1), 0.88 eV above the valence-band top and 1.73 eV below the conduction-band bottom. That isn't among the levels above, since the state at a charge of 0 misses being stable by 0.03 eV where it comes nearest. In that state the hole traps itself. 64% of its orbital is on one O, with 18% on another O nearby. The first O's 3 bonds to In, of 2.11 to 2.17 Å, lengthen by between 0.06 and 0.13 Å, and its bond to Ca, of 2.36 Å, lengthens by 0.19 Å.", "With the Fermi level at the valence-band top, the formation energy is 2.07 eV at a charge of 0. By these runs that charge is never stable.", "O₂ is taken as no richer than at 1000 K and 1 bar, and all else is at 0 K.", "HSE06 often makes so wide a gap too narrow, by a few tenths of an eV or, in the widest, by over 2 eV, so levels may lie further from one edge or both than is given, and one just inside the true gap may be missed. The edges' error also passes into the formation energies of charged states, and of those with a shallow or localised carrier.", "The chemical potentials rest on energies at 0 K in r²SCAN, by our DFT code, of the elements, the host and any competing phases, each relaxed within its symmetry and searched for lower magnetic states in small cells. Those phases were picked from lists of known and predicted crystals by earlier calculations and learned potentials' estimates, so one may have been missed. Unmeasured cells that seem to be only the host with a little of the guest weren't counted.", "The potentials depend on a compound of which our lists have no measured structure. If it isn't really so stable, the defect would usually cost less.", "Between the charges +1 and −1 this Ca's Bader charge changes by only 0.02 e, so the carriers that make that difference probably lie mostly on the host's atoms."], "on HSE06": ["Our DFT code then relaxed the perfect cell and four of the defect's structures in HSE06, on the same lattice. The perfect cell's atoms hardly moved. The valence-band top and the gap of 2.61 eV are HSE06's by our DFT code for the crystal's own cell, whose atoms were relaxed likewise, but on a k-mesh and with its symmetry kept. That hardly changed the gap.", "At each structure's end our DFT code searched for a lower electronic state, with the net spin free. The atoms were held in that search, so it can miss a state that is lower only once they have moved. For the states that count it found none more than 0.03 eV lower.", "With r²SCAN, VASP also relaxed the states that are stable or nearly so in a larger supercell, of 160 atoms whose images lie 14.4 Å apart, and corrected them likewise. That changed their energies by −0.02 eV at +1, +0.05 eV at 0 and −0.01 eV at −1. HSE06 wasn't run in that cell, and its energies at those charges are given the same changes. Any other charge takes the change of the nearest one that was repeated without a trapped carrier. Where its own hole is spread and not trapped, that state takes the change of the one without it.", "As the Fermi level rises through the gap, the defect's charge goes from +1 to −1. (+1/−1) lies 0.99 eV above the valence-band top and 1.61 eV below the conduction-band bottom. It takes more than one electron at once (negative U), and there the charge 0 lies 0.41 eV higher.", "Counting from the valence-band top, the study from r²SCAN's energies, in the same gap, has (+1/−1) at 0.91 eV.", "At a charge of −1, it has 6 O at 2.24 to 2.36 Å, where In had 6 O at 2.14 to 2.23 Å. At a charge of +1, it has 6 O at 2.23 to 2.29 Å, where In had 6 O at 2.14 to 2.23 Å, and 2 O atoms have moved 0.8 Å off their sites, and two O have formed a bond of 1.48 Å.", "The defect's own relaxation in HSE06 gained 0.05 eV at +1, 0.30 eV at 0 and 0.01 eV at −1.", "The following capture's numbers are only for information, and aren't settled, since one of its two states isn't counted as stable. At a charge of 0 the defect can capture an electron from the conduction-band bottom, which frees 2.03 eV. The atoms then move, by 2.9 amu^½ Å in mass-weighted distance, and give 1.15 eV to phonons, so the emission peaks at 0.88 eV. Of that relaxation, 0.24 eV is the correction for the cell's size, mostly for the ions' polarisation beyond it. The motion and its forces are only those within the cell. By the forces that set off that motion, the phonons' mean energy is 47 meV, and so the Huang–Rhys factor is 24. That makes the band 0.55 eV wide at half its height in the cold, and 0.64 eV at 300 K. The two states' parabolas cross 0.17 eV up, which is the classical barrier to capture without light. Any error in HSE06's gap passes into these energies. This capture is at the level (0/−1), 0.58 eV above the valence-band top and 2.03 eV below the conduction-band bottom. That isn't among the levels above, since the state at a charge of 0 misses being stable by 0.41 eV where it comes nearest. In that state, with one unpaired electron and 66% of the atoms' spin on one O, it has 6 O at 2.20 to 2.55 Å, where In had 6 O at 2.14 to 2.23 Å.", "HSE06 often makes so wide a gap too narrow, by a few tenths of an eV or, in the widest, by over 2 eV, so levels may lie further from one edge or both than is given, and one just inside the true gap may be missed.", "The search didn't go past a charge of +1, at which two O are bonded to each other. Such a state can often take a further hole, so a higher charge may be stable."], "on DD-RSH-CAM": ["Our DFT code then relaxed the perfect cell and four of the defect's structures in DD-RSH-CAM, on the same lattice. The perfect cell's atoms moved by up to 0.01 Å, which gained 0.03 eV, and the defect's structures were given the same moves beforehand. The valence-band top and the gap of 3.68 eV are DD-RSH-CAM's by our DFT code for the crystal's own cell, whose atoms were relaxed likewise, but on a k-mesh and with its symmetry kept. That hardly changed the gap. DD-RSH-CAM's share of exact exchange falls from 100% at short range to 23% at long range, which is the inverse of the crystal's electronic permittivity, and is half way between at 0.3 Å.", "At each structure's end our DFT code searched for a lower electronic state, with the net spin free. The atoms were held in that search, so it can miss a state that is lower only once they have moved. For the states that count it found none more than 0.03 eV lower.", "With r²SCAN, VASP also relaxed the states that are stable or nearly so in a larger supercell, of 160 atoms whose images lie 14.4 Å apart, and corrected them likewise. That changed their energies by −0.02 eV at +1, +0.05 eV at 0 and −0.01 eV at −1. DD-RSH-CAM wasn't run in that cell, and its energies at those charges are given the same changes. Any other charge takes the change of the nearest one that was repeated without a trapped carrier. Where its own hole is spread and not trapped, that state takes the change of the one without it.", "As the Fermi level rises through the gap, the defect's charge goes from +1 to −1. (+1/−1) lies 1.82 eV above the valence-band top and 1.85 eV below the conduction-band bottom. It takes more than one electron at once (negative U), and there the charge 0 lies 0.20 eV higher.", "Counting from the valence-band top, the study from r²SCAN's energies, in HSE06's gap of 2.6 eV, has (+1/−1) at 0.91 eV. That puts (+1/−1) 1.70 eV below HSE06's conduction-band bottom.", "At a charge of −1, it has 6 O at 2.25 to 2.35 Å, where In had 6 O at 2.14 to 2.22 Å. At a charge of +1, it has 6 O at 2.23 to 2.31 Å, where In had 6 O at 2.14 to 2.22 Å, and 2 O atoms have moved 0.8 to 0.9 Å off their sites, and two O have formed a bond of 1.46 Å.", "The defect's own relaxation in DD-RSH-CAM gained 0.11 eV at +1, 0.10 eV at 0 and 0.02 eV at −1.", "The following capture's numbers are only for information, and aren't settled, since one of its two states isn't counted as stable. At a charge of 0 the defect can capture an electron from the conduction-band bottom, which frees 2.05 eV. The atoms then move, by 3.3 amu^½ Å in mass-weighted distance, and give 1.35 eV to phonons, so the emission peaks at 0.70 eV. Of that relaxation, 0.26 eV is the correction for the cell's size, mostly for the ions' polarisation beyond it. The motion and its forces are only those within the cell. By the forces that set off that motion, the phonons' mean energy is 46 meV, and so the Huang–Rhys factor is 30. That makes the band 0.58 eV wide at half its height in the cold, and 0.69 eV at 300 K. The two states' parabolas cross 0.09 eV up, which is the classical barrier to capture without light. Any error in DD-RSH-CAM's gap passes into these energies. This capture is at the level (0/−1), 1.62 eV above the valence-band top and 2.05 eV below the conduction-band bottom. That isn't among the levels above, since the state at a charge of 0 misses being stable by 0.20 eV where it comes nearest. In that state, with one unpaired electron and 85% of the atoms' spin on one O, it has 6 O at 2.18 to 2.58 Å, where In had 6 O at 2.14 to 2.22 Å.", "In our tests on oxides of Zn, Cd or main-group metals, DD-RSH-CAM's gap was usually wider than the measured one, in nine of them by 0.7 eV on average. So this gap may be too wide, and levels may lie nearer one edge or both than is given.", "The search didn't go past a charge of +1, at which two O are bonded to each other. Such a state can often take a further hole, so a higher charge may be stable."]}, "run_times": ["HSE06 single point, with a search for lower states, in our DFT code (80 atoms): 14 s on one H100.", "HSE06 relaxation, with a search for lower states, in our DFT code (80 atoms): 13 s on one H200.", "HSE06 band edges of the host in our DFT code (40 atoms): 54 s on 16 vCPUs (AMD EPYC).", "HSE06 relaxation of the host's own cell in our DFT code (40 atoms): 105 s on 8 vCPUs (AMD EPYC).", "HSE06 band edges of the host in our DFT code (40 atoms): 225 s on 8 vCPUs (Intel Xeon).", "HSE06 relaxation, with a search for lower states, in our DFT code, 4 runs (80 atoms): 353 to 1,669 s each on 8 vCPUs (AMD EPYC).", "DD-RSH-CAM single point, with a search for lower states, in our DFT code (80 atoms): 454 s on 8 vCPUs (AMD EPYC).", "DD-RSH-CAM relaxation, with a search for lower states, in our DFT code, 5 runs (80 atoms): 398 to 2,335 s each on 8 vCPUs (AMD EPYC).", "DD-RSH-CAM band edges of the host in our DFT code (40 atoms): 102 s on 16 vCPUs (AMD EPYC).", "DD-RSH-CAM relaxation of the host's own cell in our DFT code (40 atoms): 226 s on 8 vCPUs (Intel Xeon).", "DD-RSH-CAM band edges of the host in our DFT code (40 atoms): 318 s on 8 vCPUs (AMD EPYC).", "HSE06 single point, with a search for lower states, in our DFT code (80 atoms): 9 s on one H200.", "DD-RSH-CAM single point, with a search for lower states, in our DFT code (80 atoms): 14 s on one H200.", "HSE06 single point of a reference in our DFT code, 2 runs (1 atoms): 13 to 26 s each on 8 vCPUs (AMD EPYC).", "r²SCAN single point, with a search for lower states, in our DFT code, 3 runs (80 atoms): 42 to 56 s each on 8 vCPUs (AMD EPYC).", "r²SCAN single point of a reference in our DFT code, 2 runs (1 atoms): 3 to 4 s each on 8 vCPUs (AMD EPYC)."]}